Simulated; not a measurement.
{"formula": "VIrAl2", "space_group": "P4/mmm", "property": "plasma frequency and Fermi velocity", "method": {"name": "r²SCAN", "program": "The DFT code and BoltzTraP2 26.3.1", "known_error": "In our tests on 28 metals, its plasma frequencies missed the measured ones by 13% in the median and were mostly too high, most of all in the magnets Fe and FeSn, at 1.7 and 2.6 times the measured."}, "notes": ["BoltzTraP2 interpolated the bands from 180 irreducible k-points. The sums over the Fermi surface are at 300 K, without spin–orbit coupling. The plasma frequency is Drude's, unscreened. All electrons are taken to have one mean free path λ, which isn't calculated. Correlations that make electrons heavier are left out.", "These are the figures of the magnetic order that is given, and can change much with that order."], "caution": "The crystal's structure or ground state is in some doubt; see the notes after the results.", "values": {"plasma_frequency_eV": 2.77, "rms_fermi_velocity_1e5_m_per_s": 2.44, "resistivity_times_mean_free_path_1e-16_ohm_m2": 18.6, "lowest_plasma_frequency_eV": 2.09, "highest_plasma_frequency_eV": 3.05, "resistivity_times_mean_free_path_along_best_axis_1e-16_ohm_m2": 14.3, "resistivity_times_mean_free_path_along_worst_axis_1e-16_ohm_m2": 46.0}, "structure": {"cell": {"a": 2.948, "c": 6.512}, "sites": [["V", "1a", 0, 0, 0], ["Ir", "1b", 0, 0, 0.5], ["Al", "2h", 0.5, 0.5, 0.2669]], "relaxed_in": "r²SCAN", "starting_structure": "a calculated one from the Alexandria database"}, "ground_state": {"method": "r²SCAN", "program": "dft", "energy_above_hull_meV_per_atom": 119, "magnetic_order": "antiferromagnetic"}, "notes_on_the_results": {"notes": ["The plasma frequency is 3.05 eV in the ab plane and 2.09 along c, with a root mean square of 2.77. On their own k-mesh, these sums have 0.70 states per eV and atom at the Fermi level.", "The resistivity times λ is 14.3 × 10⁻¹⁶ Ω m² in the ab plane and 46.0 along c, with a harmonic mean of 18.6.", "The remaining notes are on the crystal's structure and ground state.", "Only some starts reach its moments, and DFT often gives such a metal moments that the real one lacks, so this one's may not be real."]}, "run_times": {"this_property": ["r²SCAN single point with band energies, 3 runs (8 atoms, 800 k-points, spin-polarised): from 15 s (bands at 87 k-points) to 20 s (bands at 320 k-points) on 16 vCPUs (Intel Xeon), summing to 51 s.", "BoltzTraP2, band interpolation and Boltzmann transport, 2 runs (8 atoms): 6 s (12 bands, 180 irreducible k-points) and 7 s (10 bands, 87 irreducible k-points) on 4 vCPUs (AMD EPYC).", "Together these used 14 vCPU-minutes."]}}